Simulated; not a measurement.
{"formula": "Sm(NO3)3·6H2O", "space_group": "P-1", "property": "refractive index and optical absorption", "method": {"name": "r²SCAN+rVV10 by independent particles, moved to HSE06's gap, without excitons, local fields, phonons or spin–orbit coupling", "program": "our DFT code", "known_error": "In our tests on three crystals of molecules or rare-gas atoms the refractive index was 6 to 9% too high, partly because their relaxed cells are denser than the measured ones."}, "notes": ["Local fields, which are strong in a molecule or a molecular ion, would lower the index most along its bonds, and can halve the birefringence. The 4f electrons of Sm are held in the core, so every transition from or to them is missing, and the real crystal can absorb light below these onsets.", "The nitrate ion also absorbs light near 4.1 eV, by an excitation within the ion, which a band gap leaves out (in water at 303 nm: Holliman et al., 2017, Sci. Rep. 7, 11105).", "The onsets rest on HSE06's gap, which is too narrow in such crystals, and leave out excitons, which lower a real edge and so take back much of that error, or reverse it. In our two tests, that gap lay 0.3 and 0.4 eV above the measured edge of absorption.", "Coordinates of k are in the reciprocal axes of the conventional cell.", "The remaining notes are on the crystal's structure and ground state.", "Sm is calculated as trivalent, with its 4f electrons held in the core, so their moment and levels are left out. Its PAW file is pslibrary's, regenerated with an added f projector that was set by agreement with VASP.", "Sm's empty 4f level may really lie below the conduction band, and narrow the gap.", "The gap in r²SCAN+rVV10 is usually too narrow, unless a real 4f level lies inside it."], "caution": "The crystal's structure or ground state is in some doubt; see the notes after the results.", "structure": {"cell": {"a": 6.563, "b": 9.065, "c": 11.473, "alpha": 108.31, "beta": 92.1, "gamma": 113.12}, "sites": [["N", "2i", 0.0515, 0.2292, 0.3139], ["N", "2i", 0.256, 0.3308, 0.6764], ["N", "2i", 0.2669, 0.3383, 1.0057], ["H", "2i", 0.1731, 0.6307, 0.8033], ["H", "2i", 0.2307, 0.0344, 0.0089], ["H", "2i", 0.2442, 0.024, 0.5127], ["H", "2i", 0.1902, 0.5955, 0.4708], ["H", "2i", 0.2396, 0.6099, 0.1158], ["H", "2i", 0.2534, 0.8604, 0.9758], ["H", "2i", 0.2702, 0.8514, 0.4531], ["H", "2i", 0.394, 0.6684, 0.8851], ["H", "2i", 0.4537, 0.7597, 0.2105], ["H", "2i", 0.4275, 0.6603, 0.4387], ["H", "2i", 0.4428, 0.8187, 0.6334], ["H", "2i", 0.4451, 0.8375, 0.7763], ["Sm", "2i", 0.1014, 0.9048, 0.2261], ["O", "2i", 0.0215, 0.3609, 0.3483], ["O", "2i", 0.0528, 0.1557, 0.2003], ["O", "2i", 0.0792, 0.1596, 0.3891], ["O", "2i", 0.1071, 0.3662, 0.7275], ["O", "2i", 0.1205, 0.3862, 0.9821], ["O", "2i", 0.2299, 0.9491, 0.043], ["O", "2i", 0.2611, 0.1899, 0.6738], ["O", "2i", 0.2533, 0.1957, 0.9318], ["O", "2i", 0.2444, 0.9423, 0.4342], ["O", "2i", 0.2987, 0.7267, 0.1761], ["O", "2i", 0.3034, 0.7229, 0.8635], ["O", "2i", 0.3239, 0.6999, 0.4839], ["O", "2i", 0.3901, 0.4258, 0.6315], ["O", "2i", 0.4209, 0.427, 0.0972], ["O", "2i", 0.4851, 0.1026, 0.2801]], "relaxed_in": "r²SCAN+rVV10", "starting_structure": "a calculated one from the Materials Project"}, "values": {"refractive_index_at_long_wavelengths": 1.58, "electronic_permittivity": 2.48, "refractive_index_at_589_nm": 1.59, "refractive_index_at_589_nm_by_polarisation": {"at 37° from a": 1.54, "at 8° from c": 1.58, "at 24° from b": 1.67}, "birefringence_at_long_wavelengths": 0.123, "birefringence_at_589_nm": 0.13, "abbe_number": 48, "onset_of_direct_absorption_at_1_per_μm_eV": 5.87, "onset_above_band_gap_eV": 0.48, "onset_of_direct_absorption_at_10_per_μm_eV": 6.32, "direct_absorption_at_589_nm_per_μm": 0, "efficiency_of_an_ideal_solar_cell_0.5_μm_thick_by_direct_absorption_percent": 0.0}, "measured": ["Measured: refractive index 1.55 (at 589 nm)."], "ground_state": {"method": "r²SCAN+rVV10", "program": "our DFT code", "energy_above_hull_meV_per_atom": 0, "magnetic_order_without_4f_moments": "none"}, "notes_on_the_results": {"notes": ["Every transition is moved up by 1.49 eV, which makes the least direct gap 5.39 eV, as in HSE06. That is also its band gap.", "The transition across r²SCAN+rVV10's least direct gap, at the zone-boundary point k = (0, 0.5, 0), is forbidden or nearly so: its Kane energy 2|p|²/m is under 0.01 eV. The first transition at that point whose mean Kane energy is 1 eV or more lies 1.55 eV higher.", "Direct absorption that is under 1 per μm, but can still matter in a thick piece, begins at the least direct gap of 5.39 eV.", "Some polarisation reaches 1 per μm at 5.76 eV, and at 5.89 eV all of them do, a spread of 0.13 eV. The first polarisation lies at 16° from b and the last at 54° from c, 87° apart. In between, the strongest absorption falls back to 0.52 per μm, at 5.84 eV.", "Up to 12 eV, the mean ε₂, smoothed by 0.1 eV, has peaks of 4.9 at 7.2 eV and 1.3 at 9.3 eV.", "The remaining notes are on the crystal's structure and ground state.", "Learned potentials relaxed some other structures of this formula and put them higher, and DFT didn't calculate them, so one may still be lower."]}, "run_times": {"this_property": ["Our DFT code, HSE06 single point with band energies (62 atoms, 12 k-points, bands at 6 k-points): 5.0 min on 16 vCPUs (AMD EPYC).", "Our DFT code, r²SCAN+rVV10 single point with independent-particle optics (62 atoms, 36 k-points, 18-point k-mesh for the optics, 283 bands, k·p interpolation between the k-points): 2.0 min on 16 vCPUs (Intel Xeon).", "Our DFT code, r²SCAN+rVV10 single point with independent-particle optics (62 atoms, 36 k-points, 1 k-point for the optics, 102 empty bands): 30 s on 16 vCPUs (AMD EPYC).", "Together these used 2.0 vCPU-hours."]}}